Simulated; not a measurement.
{"material": "amorphous Si₆₇La₁₉Al₁₄ oxide", "nominal_atomic_percent": {"Al": 4.94, "La": 6.7, "O": 64.73, "Si": 23.63}, "how_its_cells_were_made": "The learned potential PET-MAD-S 1.6 cooled 6 melts of about 102 atoms (starting temperature 3900 to 4100 K) at 86 to 91 K/ps, with its pressure corrected to DFT's, to 45% of their starting temperature, and then to 300 K in a few ps. VASP, in r²SCAN+rVV10 without spin, then relaxed each glass's atoms and volume at 0 K. Springs kept the hot anions from pairing. So fast a quench leaves more disorder than a real glass has, and the composition may really crystallise or unmix.", "cell": "Number 2 of 6. One cell's values scatter about the glass's.", "atoms_in_the_cell": {"Al": 5, "La": 7, "O": 66, "Si": 24}, "structure": {"method": "A learned potential's quench, last relaxed in r²SCAN+rVV10 by our DFT code.", "cubic_cell_side_angstrom": 11.462, "positions_angstrom": {"Al": [[9.14, 3.9, 0.42], [11.32, 4.62, 7.83], [1.6, 0.34, 4.02], [3.28, 2.51, 2.04], [5.41, 3.12, 8.65]], "La": [[2.36, 5.89, 4.5], [7.11, 6.36, 4.65], [4.24, 8.03, 7.41], [8.79, 2.23, 8.74], [11.09, 7.18, 2.16], [4.52, 10.92, 2.91], [10.32, 8.25, 6.48]], "O": [[2.63, 0.95, 2.73], [2.04, 1.39, 5.33], [7.11, 3.96, 8.18], [6.71, 11.46, 10.77], [9.41, 8.68, 2.13], [5.18, 5.0, 0.54], [6.68, 5.8, 2.57], [8.86, 11.02, 3.33], [4.07, 6.16, 2.62], [2.18, 9.55, 6.82], [4.4, 1.26, 1.01], [9.07, 10.95, 0.08], [3.17, 5.34, 10.27], [5.66, 10.59, 4.9], [5.48, 4.54, 9.78], [6.25, 10.33, 8.35], [10.52, 0.92, 1.71], [1.4, 11.28, 8.69], [2.6, 3.42, 3.46], [10.35, 3.22, 7.79], [7.34, 8.93, 10.73], [5.07, 3.63, 2.7], [4.24, 8.84, 2.33], [3.06, 3.59, 0.71], [9.59, 1.96, 3.94], [9.33, 7.38, 10.59], [9.09, 4.42, 4.64], [4.24, 2.66, 10.23], [7.11, 2.83, 4.12], [7.32, 6.51, 9.21], [0.3, 7.33, 10.97], [2.23, 0.89, 11.0], [7.14, 10.1, 1.61], [6.2, 1.53, 8.67], [4.86, 7.35, 9.47], [11.02, 5.57, 6.31], [3.33, 7.96, 5.13], [4.09, 3.47, 7.66], [1.29, 9.81, 10.86], [5.49, 4.79, 5.02], [7.48, 8.89, 3.94], [4.36, 0.08, 9.91], [7.97, 10.0, 6.26], [1.52, 4.36, 8.19], [4.51, 2.29, 4.84], [3.45, 7.45, 0.33], [0.31, 8.87, 8.63], [0.73, 8.13, 5.04], [8.73, 3.68, 2.09], [6.21, 8.13, 6.01], [9.42, 2.24, 11.21], [9.53, 6.91, 4.67], [8.68, 11.38, 8.47], [1.88, 7.43, 2.46], [11.14, 10.32, 6.67], [2.38, 10.24, 4.23], [11.4, 0.0, 3.93], [8.42, 8.69, 8.39], [10.36, 5.25, 0.28], [2.44, 3.91, 5.84], [11.19, 0.5, 10.59], [0.01, 5.43, 3.7], [3.25, 5.99, 6.98], [10.71, 5.8, 9.01], [2.41, 7.75, 9.46], [8.05, 4.37, 10.6]], "Si": [[10.11, 0.59, 3.25], [10.03, 0.8, 0.2], [0.89, 10.15, 7.66], [10.34, 5.48, 4.85], [2.1, 9.0, 5.2], [2.87, 4.45, 7.36], [4.08, 4.2, 11.03], [8.3, 9.64, 2.72], [3.82, 1.24, 10.96], [3.41, 7.55, 1.92], [1.19, 11.36, 10.3], [1.07, 8.43, 10.03], [7.03, 4.94, 9.5], [8.62, 3.2, 3.62], [6.72, 9.5, 5.29], [5.3, 5.17, 2.1], [7.58, 10.33, 0.05], [5.58, 3.38, 4.27], [7.85, 10.19, 7.89], [2.87, 2.66, 4.89], [10.53, 6.29, 10.5], [8.05, 7.85, 9.76], [3.58, 6.9, 10.29], [5.88, 0.12, 9.37]]}}, "density": {"method": "The volume that VASP's r²SCAN+rVV10 gave after the learned potential's quench.", "known_error": "It was 4% from the measured density (root mean square) in 45 oxide glasses and dense films.", "g_per_cm3": 3.13}, "thermal_conductivity": {"method": "Calculated by the harmonic theory of Allen and Feldman, in r²SCAN+rVV10 without spin, by our plane-wave PAW DFT code. That relaxed the cell's atoms again at its volume, to 0.003 eV/Å, and found its force constants by perturbation theory, at 500 eV and Γ. They were interpolated to 4×4×4 wavevectors, with the long-ranged forces of the Born charges. A mode's diffusivity sums its couplings to the others by the heat flux, and we gave that sum's delta function a Gaussian's standard deviation of 1.4 meV, which is four spacings of the lower half of the modes. The modes have Bose–Einstein statistics, and the structure is frozen at every temperature. Anharmonicity, the long free paths of sound waves, any electrons' heat and a film's interfaces are left out.", "known_error": "It usually reads low, and it failed its check on films. For about 55 bulk oxide glasses at room temperature, it gave a median 0.8 of the measured value, and 0.65 to 1.1 for eight in ten. About a quarter of those were measured as diffusivities, which we multiplied by our own heat capacities. For 19 oxide and nitride films the median was 0.8 too, but that range was 0.5 to 1.6, and it predicted the changes between one laboratory's films no better than assuming none. In–Zn and In–Ga–Zn oxides read 0.45 to 0.75, and no oxide of Hf or Zr could be checked. Other temperatures are nearly unchecked, and the cold values can be much lower still, as Si₃N₄'s was at 100 K.", "at_300_k_w_per_m_k": 0.716, "along_x_y_and_z_at_300_k_w_per_m_k": [0.668, 0.773, 0.705], "by_temperature_w_per_m_k": {"100 K": 0.356, "150 K": 0.491, "200 K": 0.589, "250 K": 0.661, "300 K": 0.716, "400 K": 0.79, "500 K": 0.836, "600 K": 0.867}}, "dielectric_response": {"method": "Perturbation theory in r²SCAN+rVV10 by our DFT code, on a shifted 2×2×2 mesh, with the ions' part from the harmonic modes at Γ. One soft mode can dominate that part in a cell.", "known_error": "These weren't themselves checked against measurements. In 356 oxide cells both constants were a median 2% above those of a method in VASP, whose static constant erred by about 25% against measured oxides. That one was 1.6 to 1.8 times too high for five of nine films with much La or Zr, and only 0.4 to 0.6 of the four highest measured constants, those of Nb₂O₅, SrTa₂O₆, LaLuO₃ and a bismuth borate.", "electronic_dielectric_constant": 2.54, "static_dielectric_constant": 6.94, "mean_born_charges_e": {"Al": 2.75, "La": 3.74, "O": -1.77, "Si": 3.2}}, "run_times": ["r²SCAN+rVV10 relaxation, perturbation theory with a field and Allen–Feldman sums in our DFT code (102 atoms): 468 s on 16 vCPUs (AMD EPYC)."]}